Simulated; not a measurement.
{"formula": "Ba2PdPtGa6", "space_group": "R-3m", "property": "optical response and colour of a metal", "method": {"name": "r²SCAN", "program": "dft", "known_error": "In our tests on 21 metals, its reflectance near 633 nm missed the measured one by 4 percentage points in the median, but by 19 to 28 in copper, TiN and AuAl₂, and in an earlier test by 38 in VN."}, "notes": ["The spectrum is that of independent particles, without local fields or spin–orbit coupling. The free electrons' damping isn't calculated, but taken as 0.1 eV. The transitions between bands are smeared by 0.1 eV, and their lifetimes, which would smooth peaks and dips, are left out.", "A reflectance is a flat surface's at normal incidence, and the colour is that of its mirror reflection in daylight. They and ε are means over polarisations. The film is free-standing and has that mean ε, and the sunlight is AM1.5G. The sphere is far smaller than the wavelength, and a value for a range is a mean over photon energy. The dip is the lowest clear local minimum from 390 to 750 nm, and its place is only rough.", "The lowest plasmon is taken as the first energy at which ε₁ rises through zero with an ε₂ under 2, or under 5 if that zero is sharp. The strongest peak of energy loss can lie far higher. Over 8 eV ε₁ often grazes zero, so the plasmon can be many eV wide, and another zero could have counted. Its energy hasn't been tested against measurement."], "structure": {"cell": {"a": 6.583, "c": 17.913}, "sites": [["Ba", "6c", 0, 0, 0.2046], ["Pd", "3a", 0, 0, 0], ["Pt", "3b", 0, 0, 0.5], ["Ga", "18h", 0.1323, 0.8677, 0.6165]], "relaxed_in": "r²SCAN", "starting_structure": "a calculated one from the Alexandria database"}, "values": {"unscreened_plasma_energy_of_free_electrons_eV": 2.42, "polarisation_of_plasmon_and_onset": "none, as they are those of the mean ε", "lowest_plasmon_eV": 11.93, "interband_onset_eV": null, "reflectance_percent": {"450 nm": 61, "550 nm": 60, "633 nm": 62, "650 nm": 61}, "permittivity_at_633_nm": {"ε1": -1.8, "ε2": 31}, "dip_in_reflectance": {"wavelength_nm": 510, "reflectance_percent": 55}, "interband_ε2": {"0.5 eV": 23, "0.75 eV": 39, "1 eV": 35, "1.25 eV": 36, "1.5 eV": 38, "2 eV": 30, "3 eV": 13, "5 eV": 5.6}, "plasmonic_quality_−ε1/ε2_at_633_nm": 0.06, "colour_CIELAB": {"L*": 82, "a*": 4, "b*": 0, "C*": 4}, "sunlight_absorbed_by_an_opaque_piece_percent": 40, "daylight_through_a_10_nm_film_percent": 19, "width_of_hyperbolic_range_eV": 0.0, "absorption_of_a_small_sphere_in_water_um2_per_um3": {"400 to 700 nm": 13, "700 to 1350 nm": 3.4}, "mean_interband_ε2_from_800_to_2500_nm": 36}, "ground_state": {"method": "r²SCAN", "program": "dft", "energy_above_hull_meV_per_atom": 49, "magnetic_order": "none"}, "notes_on_the_results": {"notes": ["The free electrons' plasma energy is 2.42 eV (2.4 across c and 2.5 along c). The mean ε₁ first rises through zero at 0.31 eV, but with an ε₂ of 32 that is too damped to count as a plasmon. The lowest zero that is sharp, or has little loss, is the plasmon at 11.93 eV.", "Up to 8 eV, the mean ε₂ of the transitions between bands has a local peak of 39 at 1.4 eV. It is already over 1 at 0.3 eV, the lowest energy that is looked at, so no onset is given. A clear window, in which it stays under 1 just above the plasmon, is looked for only where the plasmon lies under 5 eV.", "At 633 nm, by axis, ε is 0.22 + 34i across c and −5.9 + 25i along c.", "The absorption of a small sphere of it in water has no strong, clear peak between 0.5 and 5 eV, but rises to 94 μm² per μm³ by 5 eV. The sphere's plasmon needs ε₁ near −3.5 and a small ε₂.", "From 1.58 eV to 1.96 eV, ε₁ is negative for one polarisation and positive for another. But to count as hyperbolic it has to be larger in size than ε₂ in both, and no such range is 0.05 eV wide. Within that stretch it comes nearest at 1.80 eV, where ε is 5.7 + 32i across c and −5.7 + 29i along c."]}, "run_times": {"this_property": ["r²SCAN single point with independent-particle optics (10 atoms, 320 k-points, 152 bands, k·p interpolation between the k-points): 1.7 min on 4 vCPUs (AMD EPYC)."]}}